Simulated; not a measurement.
{"formula": "HfTiSi4", "space_group": "Amm2", "property": "relaxed structure and formation energy", "method": {"name": "r²SCAN", "program": "dft", "known_error": "On alloys and other crystals with few anions or none in our tests, it missed measured formation enthalpies by 0.05 eV per atom and volumes by 1.5% on average. Its competing phases and elements may have used any of our builds. Put on one zero, their energies agreed within 0.13 meV per atom in nine of ten, but about one magnetic run in fifty ended in another state."}, "notes": ["A learned potential took the relaxation's first steps, and DFT finished it. No distortion of lower symmetry was looked for, except any that an order of spins or orbitals brings, so the crystal may be unstable against one.", "The values with spin–orbit coupling rest on a further run, with no atom moved. All the others leave it out.", "The hull is built from a list of measured and predicted phases of these elements, in the same method. Most of those were relaxed by a learned potential and then loosely by DFT, which in a few left the potential's cell as it was.", "In our tests the cohesive energies of 22 transition metals missed by 0.4 eV per atom on average, and a compound carries its elements' errors in proportion.", "The states at the Fermi level are averaged over about 0.1 eV.", "A label such as Si1 counts that element's sites, in the structure's order.", "The formation energy is relative to hcp Hf, ω-Ti (lower in r²SCAN than its usual form) and diamond Si.", "The TiSi₂ in the mixture lies 23 meV per atom below its usual form, which is in space group Fddd (COD 1532210).", "Our list of phases has no other structure of this formula, so none was compared."], "values": {"formation_energy_eV_per_atom": -0.548, "energy_above_hull_meV_per_atom": 11, "cohesive_energy_eV_per_atom": 5.5, "band_gap_eV": 0.0, "states_at_fermi_level_per_eV_per_atom": 0.19, "unenhanced_sommerfeld_coefficient_mJ_per_K2_per_mol_of_atoms": 0.44, "density_g_per_cm3": 6.17, "volume_Å3_per_atom": 15.2, "magnetic_order": "none", "formation_energy_with_spin_orbit_eV_per_atom": -0.547, "band_gap_with_spin_orbit_eV": 0.0, "states_at_fermi_level_with_spin_orbit_per_eV_per_atom": 0.19, "dimensions_of_bonding": 3, "is_polar": true, "nearest_neighbours_Å": {"Si–Si": 2.38, "Ti–Si": 2.61, "Hf–Si": 2.67}, "neighbours": {"Hf": "10 Si (4 at 2.67, 4 at 2.77 and 2 at 2.98 Å) and 2 Ti at 3.46 Å", "Ti": "10 Si (4 at 2.61, 4 at 2.68 and 2 at 2.79 Å) and 2 Hf at 3.46 Å", "Si1": "4 Si at 2.54 Å, 2 Ti at 2.68 Å and 2 Hf at 2.77 Å", "Si2": "2 Si at 2.38 Å, 4 Ti at 2.61 Å and 2 Hf at 2.98 Å", "Si3": "2 Si at 2.38 Å (98° apart), 4 Hf at 2.67 Å and 2 Ti at 2.79 Å", "Si4": "4 Si at 2.54 Å, 2 Ti at 2.68 Å and 2 Hf at 2.77 Å"}, "shortest_distances_of_other_pairs_Å": {"Hf–Hf": 3.59, "Ti–Ti": 3.59}, "lowest_mixture_of_other_formulas": [{"formula": "TiSi2", "space_group": "Cmcm", "share_of_atoms": 0.5, "formation_energy_eV_per_atom": -0.547, "structure_is_from": "the Materials Project"}, {"formula": "HfSi", "space_group": "Pnma", "share_of_atoms": 0.333, "formation_energy_eV_per_atom": -0.857, "structure_is_from": "the Materials Project"}, {"formula": "Si", "share_of_atoms": 0.167}], "energy_above_that_mixture_meV_per_atom": 11}, "structure": {"cell": {"a": 3.603, "b": 3.59, "c": 14.104}, "sites": [["Hf", "2a", 0, 0, 0], ["Ti", "2b", 0.5, 0, 0.2095], ["Si", "2a", 0, 0, 0.3502], ["Si", "2a", 0, 0, 0.669], ["Si", "2b", 0.5, 0, 0.5583], ["Si", "2b", 0.5, 0, 0.8504]], "relaxed_in": "r²SCAN", "before_relaxation": {"source": "a calculated one, made by putting other elements into a structure from the Materials Project or the Crystallography Open Database and relaxing it with the learned potential PET-OMat", "space_group": "Amm2", "cell": {"a": 3.62, "b": 3.63, "c": 14.077}, "sites": [["Hf", "2a", 0, 0, 0], ["Ti", "2b", 0.5, 0, 0.2097], ["Si", "2a", 0, 0, 0.3497], ["Si", "2a", 0, 0, 0.6697], ["Si", "2b", 0.5, 0, 0.5572], ["Si", "2b", 0.5, 0, 0.8501]]}}, "notes_on_the_results": {"notes": ["The relaxed crystal is itself among the listed phases, one from OQMD.", "No lower state came from starting with parallel or opposed spins.", "Its electrons could fill whole bands, but these overlap the next by at least 0.84 eV."]}, "run_times": {"relaxation_and_ground_state": ["r²SCAN single point, 8 runs: from 10 s (6 atoms, 384 k-points, light settings) to 28 s (12 atoms, 192 k-points, spin-polarised, light settings) on 4 vCPUs (AMD EPYC), summing to 2.4 min.", "r²SCAN single point, 2 runs (12 atoms, 192 k-points, spin-polarised, light settings): 13 to 14 s each on 16 vCPUs (AMD EPYC).", "r²SCAN relaxation (6 atoms, 540 k-points, 5 steps): 8 s on 16 vCPUs (AMD EPYC).", "r²SCAN single point with band energies (6 atoms, 540 k-points, bands at 369 k-points): 8 s on 16 vCPUs (AMD EPYC).", "r²SCAN single point with density of states (6 atoms, 200 k-points, 1,600-point k-mesh for the density of states): 21 s on 4 vCPUs (AMD EPYC).", "r²SCAN+SOC single point with density of states (6 atoms, 200 k-points, 1,600-point k-mesh for the density of states): 20 s on 16 vCPUs (AMD EPYC).", "Together these used 28 vCPU-minutes."]}}